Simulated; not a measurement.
{"material": "amorphous Si₄₂Al₂₃Zr₂₃B₁₂ oxynitride with 44% N", "nominal_atomic_percent": {"Al": 9.22, "B": 4.81, "N": 26.37, "O": 33.56, "Si": 16.83, "Zr": 9.22}, "how_its_cells_were_made": "The learned potential PET-MAD-S 1.6 cooled 6 melts of about 100 atoms (starting temperature 4000 to 4400 K) at 110 to 120 K/ps, with its pressure corrected to DFT's, to 45% of their starting temperature, and then to 300 K in a few ps. VASP, in r²SCAN+rVV10 without spin, then relaxed each glass's atoms and volume at 0 K. Springs kept the hot anions from pairing. So fast a quench leaves more disorder than a real glass has, and the composition may really crystallise or unmix.", "cell": "Number 5 of 6. One cell's values scatter about the glass's.", "atoms_in_the_cell": {"Al": 10, "B": 5, "N": 27, "O": 34, "Si": 17, "Zr": 9}, "structure": {"method": "A learned potential's quench, last relaxed in r²SCAN+rVV10 by our DFT code.", "cubic_cell_side_angstrom": 10.633, "positions_angstrom": {"Al": [[4.57, 9.33, 8.06], [9.67, 6.81, 7.79], [4.87, 7.2, 3.77], [3.52, 1.77, 2.46], [5.56, 3.98, 8.42], [7.12, 8.19, 9.25], [5.64, 5.64, 5.65], [10.0, 9.56, 5.76], [6.69, 0.42, 9.73], [3.13, 2.71, 8.55]], "B": [[3.8, 5.26, 10.06], [9.07, 8.08, 3.55], [9.62, 2.85, 3.55], [7.8, 0.02, 7.13], [2.09, 6.5, 2.31]], "N": [[6.78, 0.41, 3.26], [1.51, 6.53, 5.16], [1.16, 10.22, 2.6], [2.93, 8.64, 8.24], [4.39, 0.41, 1.44], [2.23, 2.69, 1.47], [2.96, 1.37, 9.75], [9.18, 4.03, 4.28], [9.73, 5.54, 6.51], [8.97, 1.64, 3.95], [7.97, 3.14, 6.52], [7.05, 3.55, 9.34], [6.99, 9.78, 6.39], [0.07, 6.4, 9.34], [1.95, 5.14, 2.85], [1.07, 10.19, 5.48], [6.16, 7.41, 5.32], [4.2, 10.45, 6.61], [0.16, 3.08, 6.57], [2.7, 1.95, 6.79], [0.31, 0.97, 0.2], [5.13, 10.29, 9.49], [1.35, 3.39, 9.24], [8.08, 7.55, 7.86], [9.04, 9.36, 4.16], [1.3, 7.26, 1.39], [9.34, 2.45, 9.07]], "O": [[3.18, 0.54, 3.79], [0.54, 4.73, 0.68], [0.49, 9.24, 8.49], [5.77, 8.1, 8.01], [8.69, 5.31, 1.05], [9.1, 0.02, 1.8], [10.28, 7.95, 6.41], [6.85, 1.42, 0.6], [7.48, 3.55, 2.29], [3.17, 7.2, 2.88], [4.87, 2.4, 7.86], [6.6, 4.72, 4.47], [4.02, 4.11, 9.34], [4.14, 5.79, 4.66], [1.21, 1.97, 4.32], [9.47, 6.86, 4.18], [5.18, 2.41, 2.72], [5.97, 6.54, 2.45], [5.45, 5.14, 7.23], [10.37, 3.1, 2.38], [8.67, 7.68, 2.28], [10.4, 9.09, 0.31], [7.92, 9.79, 9.66], [2.56, 5.84, 9.89], [4.64, 8.94, 3.63], [2.62, 9.68, 0.19], [0.68, 1.04, 8.18], [2.53, 3.95, 5.21], [4.49, 8.2, 0.93], [9.16, 10.56, 7.09], [6.87, 7.31, 0.06], [7.28, 1.05, 8.06], [4.8, 5.71, 0.19], [5.47, 1.69, 5.38]], "Si": [[8.5, 0.14, 3.3], [3.86, 0.12, 10.45], [4.36, 1.51, 6.57], [0.03, 10.4, 1.38], [9.38, 3.99, 6.0], [1.54, 0.36, 4.08], [6.89, 8.04, 6.73], [5.9, 1.12, 1.95], [1.6, 2.74, 5.72], [1.65, 1.97, 0.01], [7.93, 2.67, 8.12], [5.54, 7.01, 0.91], [2.5, 5.42, 4.52], [0.16, 2.58, 8.2], [1.15, 3.89, 2.01], [10.57, 6.6, 5.47], [1.06, 5.06, 9.79]], "Zr": [[8.21, 3.42, 0.39], [2.02, 10.33, 7.26], [5.56, 10.13, 4.93], [10.03, 6.99, 0.82], [9.9, 10.55, 9.28], [3.11, 9.18, 2.17], [1.77, 8.13, 9.69], [7.93, 5.47, 3.06], [7.13, 2.7, 4.38]]}}, "density": {"method": "The volume that VASP's r²SCAN+rVV10 gave after the learned potential's quench.", "known_error": "It was 4% from the measured density (root mean square) in 45 oxide glasses and dense films.", "g_per_cm3": 3.52}, "thermal_conductivity": {"method": "Calculated by the harmonic theory of Allen and Feldman, in r²SCAN+rVV10 without spin, by our plane-wave PAW DFT code. That relaxed the cell's atoms again at its volume, to 0.003 eV/Å, and found its force constants by perturbation theory, at 500 eV and Γ. They were interpolated to 4×4×4 wavevectors, with the long-ranged forces of the Born charges. A mode's diffusivity sums its couplings to the others by the heat flux, and we gave that sum's delta function a Gaussian's standard deviation of 1.5 meV, which is four spacings of the lower half of the modes. The modes have Bose–Einstein statistics, and the structure is frozen at every temperature. Anharmonicity, the long free paths of sound waves, any electrons' heat and a film's interfaces are left out.", "known_error": "It usually reads low, and it failed its check on films. For about 55 bulk oxide glasses at room temperature, it gave a median 0.8 of the measured value, and 0.65 to 1.1 for eight in ten. About a quarter of those were measured as diffusivities, which we multiplied by our own heat capacities. For 19 oxide and nitride films the median was 0.8 too, but that range was 0.5 to 1.6, and it predicted the changes between one laboratory's films no better than assuming none. In–Zn and In–Ga–Zn oxides read 0.45 to 0.75, and no oxide of Hf or Zr could be checked. Other temperatures are nearly unchecked, and the cold values can be much lower still, as Si₃N₄'s was at 100 K.", "at_300_k_w_per_m_k": 1.02, "along_x_y_and_z_at_300_k_w_per_m_k": [1.02, 0.973, 1.06], "by_temperature_w_per_m_k": {"100 K": 0.434, "150 K": 0.651, "200 K": 0.813, "250 K": 0.932, "300 K": 1.02, "400 K": 1.14, "500 K": 1.21, "600 K": 1.25}}, "dielectric_response": {"method": "Perturbation theory in r²SCAN+rVV10 by our DFT code, on a shifted 2×2×2 mesh, with the ions' part from the harmonic modes at Γ. One soft mode can dominate that part in a cell.", "known_error": "These weren't themselves checked against measurements. In 356 oxide cells both constants were a median 2% above those of a method in VASP, whose static constant erred by about 25% against measured oxides. That one was 1.6 to 1.8 times too high for five of nine films with much La or Zr, and only 0.4 to 0.6 of the four highest measured constants, those of Nb₂O₅, SrTa₂O₆, LaLuO₃ and a bismuth borate.", "electronic_dielectric_constant": 3.86, "static_dielectric_constant": 10.9, "mean_born_charges_e": {"Al": 2.84, "B": 2.29, "N": -2.43, "O": -2.11, "Si": 3.25, "Zr": 4.67}}, "run_times": ["r²SCAN+rVV10 relaxation, perturbation theory with a field and Allen–Feldman sums in our DFT code (102 atoms): 444 s on 16 vCPUs (AMD EPYC)."]}